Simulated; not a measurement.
{"formula": "PdCu3", "space_group": "Pm-3m", "property": "relaxed structure and ground state", "method": {"name": "vdW-DF3-opt2", "program": "VASP 6.6.1", "in_general": "The crystal is relaxed with density functional theory in VASP, a plane-wave PAW code, using vdW-DF3-opt2, a nonlocal van der Waals functional, with spin. DFT starts from a learned potential's guess (PET-MAD or PET-OMat) where that lies near the starting structure, and from the starting structure too where the guess goes far. A few collinear magnetic orders are tried wherever a moment survives, and the relaxation keeps the starting symmetry unless such an order lowers it. All this is at 0 K, for perfectly ordered crystals, without zero-point energy, spin–orbit coupling or a Hubbard U. VASP gives the energies, forces and stresses, and our own optimiser moves the atoms and the cell, with the stress corrected for the finite cutoff."}, "values": {"volume_Å3_per_atom": 12.57, "density_g_per_cm3": 9.81, "formation_energy_eV_per_atom": -0.103, "band_gap_eV": 0.0, "magnetic_order": "none"}, "structure": {"cell": {"a": 3.691}, "sites": [["Pd", "1a", 0, 0, 0], ["Cu", "3c", 0, 0.5, 0.5]], "relaxed_in": "vdW-DF3-opt2", "starting_structure": "a measured one from the Crystallography Open Database", "before_relaxation": {"space_group": "Pm-3m", "cell": {"a": 3.69}, "sites": [["Pd", "1a", 0, 0, 0], ["Cu", "3c", 0, 0.5, 0.5]]}}, "measured": ["Measured at an unlisted temperature: a = 3.690 Å (Wyckoff, The Structure of Crystals, second edition, 1931; COD 5910109). Cells that old were often given in kX units, and so may be 0.2% too short. The relaxed volume is 0.1% larger."], "notes_on_the_results": {"notes": ["Relaxed PdCu₃: space group Pm-3m, 4 atoms in the primitive cell, 12.57 Å³ per atom, 9.81 g/cm³", "Neighbours: Pd has 12 Cu at 2.61 Å [cuboctahedron]. Cu has 4 Pd at 2.61 Å and 8 Cu at 2.61 Å [cuboctahedron]. The shortest Pd–Pd distance is 3.69 Å.", "Formation energy: −0.103 eV per atom, from fcc Pd (space group Fm-3m, ferromagnetic in vdW-DF3-opt2, unlike the real metal) and fcc Cu (space group Fm-3m).", "Magnetism: no moments. No lower state came from starting with parallel spins.", "Band gap (vdW-DF3-opt2): none, so it is a metal. The density of states at the Fermi level, averaged over about 0.1 eV, is 0.38 per eV per atom."]}, "run_times": {"this_calculation": ["VASP, vdW-DF3-opt2 single point, 3 runs (4 atoms, light settings): from 14 s (5×5×5 k-mesh, spin-polarised) to 25 s (500 k-points, spin-polarised) on 16 vCPUs, summing to 58 s.", "The learned potential PET-OMat, finite-difference Hessian to precondition DFT's relaxation, 2 runs (4 atoms): 5 s each on 4 vCPUs (AMD EPYC).", "VASP, vdW-DF3-opt2 relaxation, 2 runs (4 atoms, 3 steps): 39 s (500 k-points) and 85 s (2,000 k-points) on 16 vCPUs.", "VASP, vdW-DF3-opt2 single point with band energies (4 atoms, 864 k-points, bands at 91 k-points): 25 s on 16 vCPUs (AMD EPYC).", "Together these used 56 vCPU-minutes."]}}